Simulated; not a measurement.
{"formula": "ZnCrP2O7", "space_group": "P-1", "property": "electric field gradients and quadrupole couplings", "method": {"name": "r²SCAN+U (U = 1 eV on Cr)", "program": "dft", "known_error": "In our tests on 74 crystals, none a known magnet or with a U, 83 quadrupole couplings lay typically 10% from the measured ones, but small ones can be far off, and in four salts with nearly degenerate d orbitals Fe's Mössbauer splittings were mostly 1.6 to 3 times too large."}, "notes": ["The gradients are for atoms at rest. Vzz is the tensor's principal value of largest size. A coupling is the size of eQVzz/h, for the isotope's tabulated quadrupole moment Q (Stone, IAEA, INDC(NDS)-0833, 2021). A site's number counts its element's sites in the structure's order.", "The gradients are those of the magnetic state, whose order, uneven filling of the orbitals or slight distortion can give a site a gradient or an asymmetry that the structure's symmetry forbids. Where it makes a site's atoms differ, the largest is given. An NQR line leaves out the hyperfine field of that order, which would split it.", "The remaining notes are on the crystal's structure and ground state.", "In our tests on oxides, the gap in r²SCAN with a U missed measured ones by 0.5 eV on average, and was about as often too wide as too narrow.", "r²SCAN+U can choose the wrong magnetic order, or give one to a crystal that really has none."], "caution": "The crystal's structure or ground state is in some doubt; see the notes after the results.", "structure": {"cell": {"a": 5.427, "b": 6.427, "c": 7.469, "alpha": 80.75, "beta": 87.35, "gamma": 71.97}, "sites": [["Zn", "2i", 0.1729, 0.3446, 0.3558], ["Cr", "2i", 0.2185, 0.8413, 0.824], ["P", "2i", 0.2787, 0.8002, 0.3826], ["P", "2i", 0.3146, 0.3144, 0.9078], ["O", "2i", 0.1068, 0.6512, 0.4296], ["O", "2i", 0.1177, 0.0426, 0.3236], ["O", "2i", 0.1429, 0.5457, 0.8278], ["O", "2i", 0.1967, 0.136, 0.8911], ["O", "2i", 0.4044, 0.3086, 0.1004], ["O", "2i", 0.4197, 0.7226, 0.2022], ["O", "2i", 0.4706, 0.7779, 0.5294]], "relaxed_in": "r²SCAN+U (U = 1 eV on Cr)", "starting_structure": "a calculated one from the Materials Project"}, "values": {"sites": {"Zn": {"Vzz_1e21_V_per_m2": 3.84, "asymmetry": 0.15, "Vzz_axis": "at 87° to its shortest bond (to O)", "isotope": "67Zn", "quadrupole_coupling_size_MHz": 11.3, "highest_NQR_line_MHz": 3.39}, "Cr": {"Vzz_1e21_V_per_m2": -2.3, "asymmetry": 0.76, "isotope": "53Cr", "quadrupole_coupling_size_MHz": 8.33, "highest_NQR_line_MHz": 4.55}, "P1": {"Vzz_1e21_V_per_m2": 5.47, "asymmetry": 0.2}, "P2": {"Vzz_1e21_V_per_m2": 5.99, "asymmetry": 0.23}, "O1": {"Vzz_1e21_V_per_m2": 9.3, "asymmetry": 0.75, "isotope": "17O", "quadrupole_coupling_size_MHz": 5.76, "highest_NQR_line_MHz": 1.59}, "O2": {"Vzz_1e21_V_per_m2": 9.45, "asymmetry": 0.61, "isotope": "17O", "quadrupole_coupling_size_MHz": 5.85, "highest_NQR_line_MHz": 1.65}, "O3": {"Vzz_1e21_V_per_m2": 9.41, "asymmetry": 0.52, "isotope": "17O", "quadrupole_coupling_size_MHz": 5.83, "highest_NQR_line_MHz": 1.67}, "O4": {"Vzz_1e21_V_per_m2": 9.76, "asymmetry": 0.35, "isotope": "17O", "quadrupole_coupling_size_MHz": 6.04, "highest_NQR_line_MHz": 1.77}, "O5": {"Vzz_1e21_V_per_m2": 9.2, "asymmetry": 0.68, "isotope": "17O", "quadrupole_coupling_size_MHz": 5.7, "highest_NQR_line_MHz": 1.59}, "O6": {"Vzz_1e21_V_per_m2": 14.1, "asymmetry": 0.3, "isotope": "17O", "quadrupole_coupling_size_MHz": 8.7, "highest_NQR_line_MHz": 2.57}, "O7": {"Vzz_1e21_V_per_m2": 10.0, "asymmetry": 0.45, "isotope": "17O", "quadrupole_coupling_size_MHz": 6.2, "highest_NQR_line_MHz": 1.8}}}, "ground_state": {"method": "r²SCAN+U", "program": "dft", "energy_above_hull_meV_per_atom": 28, "magnetic_order": "ferromagnetic", "kind_of_order_is_decided_in_this_method": false}, "notes_on_the_results": {"notes": ["The remaining notes are on the crystal's structure and ground state.", "The magnetic order is undecided, since the lowest states are too close to rank with confidence.", "The gap depends on the order: in r²SCAN+U and on the same k-points, another state, with opposed spins and no net moment, has a gap that is 0.20 eV wider.", "The electrons with a U may settle in several states, and this is the lowest that a search found in this cell."]}, "run_times": {"this_property": ["r²SCAN+U single point with electric field gradients (22 atoms, 160 k-points, spin-polarised): 35 s on 16 vCPUs (AMD EPYC)."]}}